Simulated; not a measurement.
{"formula": "BaVS3", "space_group": "Cc", "property": "surface energy and band edges", "of": {"face": "(0 2 1)", "terminations": ["S, with S at 0.84 Å and Ba at 1.05 Å beneath it as cut", "S, with S at 0.67 Å and V at 0.90 Å beneath it as cut"]}, "method": {"name": "r²SCAN on a slab", "program": "dft"}, "notes": ["The cut breaks 12.2 Ba–S (3.26 to 3.58 Å) and 3.5 V–S (2.33 to 2.37 Å) bonds per nm², for the two new faces together.", "The slab's two sides differ, so its energy and stress are their means, and any pair of numbers is in the order of the terminations.", "The slab is bare and stoichiometric. A learned potential (PET-OMat) chose its cut.", "The remaining notes are on the crystal's structure and ground state.", "r²SCAN can choose the wrong magnetic order, or give one to a crystal that really has none."], "caution": "Some of these results are doubtful; see the notes after them.", "values": {"mean_surface_energy_J_per_m2": null, "ionisation_energy_eV": null, "electron_affinity_eV": null}, "structure": {"cell": {"a": 6.882, "b": 11.819, "c": 5.922, "beta": 99.84}, "sites": [["Ba", "4a", 0, 0.1703, 0], ["V", "4a", 0.0161, 0.457, 0.6855], ["S", "4a", 0.017, 0.2975, 0.5146], ["S", "4a", 0.2461, 0.4381, 0.0302], ["S", "4a", 0.2834, 0.0593, 0.4337]], "relaxed_in": "r²SCAN", "starting_structure": "a calculated one from the Materials Project", "slab": {"atoms": 100, "thickness_A": 20.8, "surface_cell": {"a": 9.42, "b": 12.48, "gamma": 76.5}}}, "ground_state": {"method": "r²SCAN", "program": "dft", "energy_above_hull_meV_per_atom": 6, "magnetic_order": "ferromagnetic"}, "notes_on_the_results": {"notes": ["As cut, the slab has an electric field inside, from a polar cut or from charge that passes between its sides, and it wasn't relaxed. Another termination of this face needn't have one. Such a field tilts a slab's levels, and makes its energy depend on its thickness. So its figures are unreliable, and none is given as a value.", "The remaining notes are on the crystal's structure and ground state.", "The crystal's relaxation began in space group C222_1 with 10 atoms in the primitive cell, and didn't keep that symmetry.", "Without a U, the gap in r²SCAN of a compound with moments on an open d shell can be several times too narrow."], "on_the_method": {"known_error": "None applies, since it gives no value."}}, "run_times": {"this_property": ["The learned potential PET-OMat, first guess at the structure, which DFT may not use (20 atoms): 7 s on 4 vCPUs (AMD EPYC).", "The learned potential PET-OMat, screening and relaxations of candidate slabs, 5 runs (at most 96 atoms): from 53 s (1 face) to 3.6 min (13 faces) on 16 vCPUs (AMD EPYC), summing to 8.8 min.", "r²SCAN single point, 17 runs (spin-polarised): from 26 s (40 atoms, 4 k-points, cell with vacuum) to 9.4 min (60 atoms, 48 k-points, cell with vacuum) on 16 vCPUs, summing to 52 min.", "r²SCAN single point (100 atoms, 30 k-points, spin-polarised, cell with vacuum): 9.4 min on 32 vCPUs (Intel Xeon).", "r²SCAN relaxation in a fixed cell, 2 runs (9 k-points, spin-polarised, cell with vacuum): 78 s (40 atoms, 5 steps) and 98 s (60 atoms, 4 steps) on 16 vCPUs (Intel Xeon).", "r²SCAN single point with band energies, 2 runs (spin-polarised): 16 s (10 atoms, 100 k-points, bands at 1 k-point) and 4.5 min (60 atoms, 12 k-points, bands at 17 k-points, cell with vacuum) on 16 vCPUs (Intel Xeon).", "r²SCAN single point with band energies (10 atoms, 36 k-points, bands at 1 k-point, spin-polarised): 21 s on 4 vCPUs (Intel Xeon).", "HSE06 single point with band energies (10 atoms, 36 k-points, bands at 4 k-points, spin-polarised): 51 s on 16 vCPUs (Intel Xeon).", "HSE06 single point (40 atoms, 4 k-points, spin-polarised, cell with vacuum): 2.9 min on 16 vCPUs (Intel Xeon).", "Together these used 24 vCPU-hours.", "These runs were for 5 cuts of its faces together."]}}